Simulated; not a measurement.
{"material": "amorphous SiO₂/largely crystalline HfO₂ with an oxide layer of 50% Bi and 50% Ge", "family": "dipole layers between amorphous silica and largely crystalline hafnia", "design": {"dopant": "Ge", "codopant": "Bi", "share": 50}, "added_cations_1e14_per_cm2": {"Bi": 3.63, "Ge": 3.63}, "method": "Learned potentials made this structure. NEP89 quenched the two films, and PET-MAD relaxed them, and then, with every mass set to 25 u, melted the middle of the stack at 5000 K, held it at 3200 K for 4.5 ps, cooled it to 1400 K in 9 ps and then to 100 K, and relaxed it. r²SCAN at 500 eV (PAW, Γ point, dipole correction) then relaxed it for up to 12 steps, towards 0.12 eV/Å. Atoms tagged 0 stayed where the potentials put them, and those tagged 2 moved as one body. The undoped stacks' and crystalline oxides' values were calculated beforehand in the DFT code, with the same PAW files. A threshold shift is the vacuum step of a blank, which is the same stack with a layer of HfO₂, less this stack's.", "check_against_measurements": "This method missed its check: for six elements, differences between mean shifts were 0.32 V off, where 0.25 was allowed and predicting no change gives 0.44. That supports a large change's direction, and not its size. The other quantities are unchecked. No measured shift was compared for Bi. No measured shift was compared for Ge.", "limits": "There is no silicon channel, gate metal or fixed charge, and the layer was put at the interface by hand. The potentials have no explicit long-range electrostatics. PET-MAD's energies favour large dipoles more than r²SCAN's do, so it probably exaggerates differences between layers. The slab's free faces can set its gap. The melt's height is fixed by an assumed volume for each oxide, which the added thickness mostly repeats.", "note": "This is one small glass. Its step scatters from glass to glass by 0.6 to 1.2 V, depending on the layer, so only the mean of many is a prediction. A state's shares are as the DFT code divides it among the atoms, and another division would give other shares.", "zero_of_the_shifts": "The blank only adds HfO₂ to HfO₂, which should shift nothing, yet its vacuum step lies 0.26 ± 0.05 V from that of the stack with no layer, for an unknown cause. So the zero of these shifts is unsure by about that much, and those from the blank were mostly more negative than the measured ones.", "threshold_shift_of_all_cells_V": {"mean": -0.493, "standard_error": 0.067, "cells": 128, "mean_from_the_stack_with_no_layer": -0.228}, "r2SCAN": {"vacuum_step_hafnia_less_silica_eV": -0.508, "slab_gap_eV": 3.581, "highest_filled_state_shares": {"Si": 0.0, "O": 0.83, "Hf": 0.04, "Bi": 0.13, "Ge": 0.01}, "lowest_empty_state_shares": {"Si": 0.0, "O": 0.43, "Hf": 0.05, "Bi": 0.47, "Ge": 0.04}, "threshold_shift_V": -1.036, "largest_force_left_eV_per_angstrom": 0.066, "dopants": {"Bi": {"effective_coordination_number": 3.8, "oxygen_bond_angstrom": 2.183, "share_of_its_oxygens_on_Si": 0.0, "share_of_its_oxygens_on_Hf": 0.8}, "Ge": {"effective_coordination_number": 4.06, "oxygen_bond_angstrom": 1.775, "share_of_its_oxygens_on_Si": 0.2, "share_of_its_oxygens_on_Hf": 0.53}}, "Si_O_Si_bridges": 46, "oxygens_on_one_Si": 4, "O_O_bonds": 0}, "structure_from_the_learned_potentials": {"cell_angstrom": [10.5, 10.5, 29.0], "elements": "Si O Si Si Si O O O O Si O O Si O O O O O Si O O Si O O Si Si O Si O Si O O O O Si O O Si O Si O O O Si Si O Si Si Si O Si O O O Si O O O O O O O O Si O O O O O Si O O Hf O Hf O O O O O O Hf O O O Hf Hf O Hf O O Hf Hf Hf O O Hf O Hf O O Hf Hf Hf O Hf O O O Hf O O Hf Hf Hf O O O O O O Hf O O Hf O O O O O O O O O O Hf O O Hf Hf O O O O O Bi O Ge Ge Bi O O O O Ge Bi O O O O Ge O Bi O O O", "tags": "0000100111000100000111001101100111011011100001101100001110011011110010002212121222122121222221112111211221222211221221211221112222211111121111111111111111111111111111", "positions_angstrom": [[8.664, 9.329, 6.117], [10.185, 8.838, 6.056], [7.684, 6.596, 5.97], [7.259, 2.282, 8.396], [8.908, 8.506, 11.002], [2.057, 10.131, 6.038], [5.978, 1.662, 7.602], [2.57, 5.685, 11.24], [4.353, 7.473, 11.858], [2.779, 2.367, 8.961], [9.453, 3.037, 5.123], [3.985, 9.291, 7.513], [4.941, 5.082, 6.143], [10.339, 0.121, 9.213], [10.035, 4.465, 7.372], [1.264, 8.725, 8.101], [8.048, 9.364, 7.637], [1.68, 3.224, 8.169], [7.469, 8.053, 8.436], [3.738, 10.064, 12.391], [3.542, 7.34, 9.366], [2.131, 9.918, 12.256], [6.226, 5.941, 5.627], [8.746, 0.332, 5.506], [5.228, 4.373, 9.081], [3.871, 6.45, 10.696], [8.416, 2.32, 7.28], [9.246, 0.795, 10.234], [4.125, 3.199, 9.239], [5.539, 1.998, 6.056], [4.389, 0.881, 5.786], [0.188, 5.932, 12.377], [10.257, 8.14, 10.167], [7.898, 1.403, 9.594], [3.386, 0.126, 6.827], [2.188, 1.902, 10.381], [0.519, 4.9, 9.859], [2.026, 5.938, 5.99], [8.832, 10.106, 11.249], [4.839, 9.032, 11.755], [6.712, 3.693, 9.016], [6.88, 1.986, 5.133], [7.811, 8.13, 5.368], [4.512, 8.522, 8.814], [0.859, 4.606, 8.286], [10.052, 1.95, 11.036], [1.085, 2.085, 11.534], [1.22, 8.806, 6.48], [1.096, 5.052, 11.384], [5.044, 5.377, 10.342], [9.922, 4.499, 5.743], [8.8, 5.603, 5.348], [1.813, 5.718, 7.591], [5.887, 7.891, 8.295], [9.657, 6.717, 13.354], [1.242, 3.587, 12.117], [6.162, 9.153, 12.662], [4.932, 5.23, 7.746], [3.539, 5.602, 5.524], [1.807, 9.548, 10.696], [1.438, 0.883, 12.601], [0.9, 5.006, 5.227], [4.917, 9.404, 10.159], [0.717, 9.265, 9.51], [7.724, 8.036, 10.017], [8.59, 5.898, 14.202], [4.967, 3.49, 5.832], [1.839, 7.519, 5.737], [1.626, 8.814, 13.326], [8.409, 1.913, 5.709], [7.998, 6.759, 7.584], [3.024, 1.074, 8.071], [6.24, 5.273, 22.351], [7.351, 3.523, 22.061], [4.817, 10.48, 19.522], [10.073, 0.021, 21.863], [1.269, 0.072, 18.347], [7.682, 1.774, 23.875], [8.372, 6.989, 18.209], [4.873, 1.771, 23.827], [10.072, 3.516, 21.859], [3.575, 0.02, 23.45], [0.763, 5.335, 20.19], [2.103, 0.02, 22.058], [7.353, 0.025, 22.061], [2.092, 8.653, 18.364], [0.988, 1.77, 22.34], [8.749, 5.344, 20.094], [0.99, 8.77, 22.343], [2.431, 8.771, 23.873], [2.43, 1.773, 23.866], [8.827, 3.52, 23.448], [0.99, 5.269, 22.341], [10.143, 3.733, 19.832], [3.49, 4.998, 19.502], [2.962, 0.809, 15.664], [6.24, 8.775, 22.349], [5.968, 5.228, 20.202], [9.895, 7.032, 19.721], [8.648, 3.529, 18.45], [4.824, 0.023, 21.867], [4.405, 6.769, 19.597], [9.564, 3.156, 16.717], [8.827, 0.023, 23.45], [7.684, 5.272, 23.877], [1.971, 1.796, 17.468], [10.125, 1.771, 23.819], [4.874, 5.272, 23.826], [2.102, 7.02, 22.059], [6.237, 1.774, 22.35], [7.316, 5.38, 16.497], [8.92, 8.896, 16.688], [3.576, 7.02, 23.451], [3.573, 3.52, 23.45], [10.304, 10.497, 19.779], [10.07, 7.019, 21.859], [4.874, 8.77, 23.823], [10.064, 5.099, 16.418], [2.43, 5.27, 23.872], [1.562, 8.939, 16.24], [0.246, 1.624, 16.198], [8.83, 7.021, 23.451], [7.684, 8.777, 23.876], [0.476, 1.849, 20.294], [4.669, 3.379, 19.737], [3.512, 1.895, 18.884], [4.822, 7.021, 21.866], [10.125, 5.269, 23.816], [4.822, 3.521, 21.868], [2.102, 3.522, 22.054], [10.126, 8.766, 23.819], [5.544, 10.385, 15.214], [5.35, 2.632, 15.759], [6.228, 9.101, 19.817], [5.758, 1.69, 20.304], [7.766, 9.391, 18.376], [3.584, 8.719, 19.853], [7.352, 7.024, 22.066], [8.861, 6.732, 16.098], [7.324, 5.213, 18.642], [0.722, 3.257, 18.118], [8.929, 8.86, 19.896], [2.65, 3.357, 16.257], [0.895, 8.701, 20.17], [3.251, 7.054, 17.876], [5.438, 6.339, 16.027], [2.197, 6.209, 15.195], [4.004, 9.879, 15.905], [6.686, 9.349, 14.338], [1.778, 5.46, 17.228], [3.792, 8.373, 15.026], [5.766, 6.677, 18.095], [8.868, 7.772, 12.407], [0.585, 7.192, 18.076], [6.399, 2.089, 17.054], [10.033, 10.07, 15.293], [6.809, 7.846, 15.346], [8.854, 0.508, 18.571], [10.36, 7.544, 14.636], [8.174, 10.172, 14.233], [1.971, 7.901, 14.871], [6.008, 3.465, 18.184], [3.659, 2.556, 14.666], [3.864, 9.8, 17.646], [7.92, 2.173, 16.236], [6.216, 0.513, 17.897]]}, "structure_after_r2SCAN": {"cell_angstrom": [10.5, 10.5, 29.0], "elements": "Si O Si Si Si O O O O Si O O Si O O O O O Si O O Si O O Si Si O Si O Si O O O O Si O O Si O Si O O O Si Si O Si Si Si O Si O O O Si O O O O O O O O Si O O O O O Si O O Hf O Hf O O O O O O Hf O O O Hf Hf O Hf O O Hf Hf Hf O O Hf O Hf O O Hf Hf Hf O Hf O O O Hf O O Hf Hf Hf O O O O O O Hf O O Hf O O O O O O O O O O Hf O O Hf Hf O O O O O Bi O Ge Ge Bi O O O O Ge Bi O O O O Ge O Bi O O O", "tags": "0000100111000100000111001101100111011011100001101100001110011011110010002212121222122121222221112111211221222211221221211221112222211111121111111111111111111111111111", "positions_angstrom": [[8.664, 9.329, 6.117], [10.185, 8.838, 6.056], [7.684, 6.596, 5.97], [7.259, 2.282, 8.396], [8.909, 8.545, 10.979], [2.057, 10.131, 6.038], [5.978, 1.662, 7.602], [2.569, 5.678, 11.232], [4.339, 7.503, 11.818], [2.788, 2.373, 8.953], [9.453, 3.037, 5.123], [3.985, 9.291, 7.513], [4.941, 5.082, 6.143], [10.304, 0.146, 9.147], [10.035, 4.465, 7.372], [1.264, 8.725, 8.101], [8.048, 9.364, 7.637], [1.68, 3.224, 8.169], [7.469, 8.053, 8.436], [3.702, 10.097, 12.335], [3.539, 7.334, 9.345], [2.101, 9.94, 12.171], [6.226, 5.941, 5.627], [8.746, 0.332, 5.506], [5.233, 4.375, 9.08], [3.863, 6.456, 10.682], [8.416, 2.32, 7.28], [9.242, 0.821, 10.197], [4.14, 3.193, 9.223], [5.539, 1.998, 6.056], [4.389, 0.881, 5.786], [0.143, 5.945, 12.297], [10.252, 8.174, 10.14], [7.87, 1.402, 9.594], [3.386, 0.126, 6.827], [2.201, 1.935, 10.378], [0.515, 4.899, 9.845], [2.026, 5.938, 5.99], [8.856, 10.142, 11.223], [4.813, 9.068, 11.716], [6.718, 3.7, 9.003], [6.88, 1.986, 5.133], [7.811, 8.13, 5.368], [4.512, 8.522, 8.814], [0.859, 4.606, 8.286], [10.05, 1.995, 10.961], [1.068, 2.106, 11.5], [1.22, 8.806, 6.48], [1.087, 5.059, 11.368], [5.038, 5.375, 10.342], [9.922, 4.499, 5.743], [8.8, 5.603, 5.348], [1.813, 5.718, 7.591], [5.887, 7.891, 8.295], [9.619, 6.722, 13.282], [1.222, 3.598, 12.109], [6.164, 9.208, 12.554], [4.932, 5.23, 7.746], [3.539, 5.602, 5.524], [1.813, 9.631, 10.596], [1.393, 0.893, 12.552], [0.9, 5.006, 5.227], [4.891, 9.438, 10.122], [0.692, 9.304, 9.474], [7.722, 8.051, 10.012], [8.504, 5.941, 14.085], [4.967, 3.49, 5.832], [1.839, 7.519, 5.737], [1.565, 8.769, 13.128], [8.409, 1.913, 5.709], [7.998, 6.759, 7.584], [3.024, 1.074, 8.071], [6.062, 5.339, 22.081], [7.174, 3.589, 21.791], [4.649, 10.543, 19.266], [9.895, 0.087, 21.593], [1.075, 0.118, 18.059], [7.505, 1.84, 23.605], [8.195, 7.057, 17.991], [4.696, 1.836, 23.557], [9.894, 3.582, 21.589], [3.398, 0.086, 23.18], [0.598, 5.399, 19.901], [1.926, 0.086, 21.788], [7.176, 0.091, 21.791], [1.933, 8.707, 18.121], [0.811, 1.836, 22.07], [8.593, 5.405, 19.844], [0.812, 8.836, 22.072], [2.254, 8.837, 23.602], [2.253, 1.839, 23.596], [8.65, 3.586, 23.178], [0.812, 5.335, 22.071], [9.988, 3.788, 19.563], [3.33, 5.068, 19.273], [2.804, 0.846, 15.382], [6.063, 8.84, 22.079], [5.801, 5.301, 19.945], [9.725, 7.105, 19.458], [8.482, 3.584, 18.204], [4.646, 0.089, 21.597], [4.251, 6.833, 19.338], [9.378, 3.205, 16.464], [8.65, 0.089, 23.18], [7.507, 5.338, 23.607], [1.812, 1.816, 17.188], [9.948, 1.837, 23.549], [4.697, 5.338, 23.555], [1.924, 7.086, 21.789], [6.06, 1.84, 22.08], [7.25, 5.426, 16.284], [8.853, 9.014, 16.491], [3.399, 7.086, 23.181], [3.396, 3.586, 23.18], [10.139, 10.574, 19.51], [9.893, 7.085, 21.589], [4.696, 8.836, 23.552], [9.974, 5.131, 16.221], [2.253, 5.336, 23.601], [1.542, 9.002, 16.007], [0.029, 1.635, 15.912], [8.652, 7.087, 23.18], [7.506, 8.843, 23.606], [0.327, 1.908, 20.034], [4.489, 3.442, 19.478], [3.337, 1.978, 18.586], [4.645, 7.087, 21.596], [9.948, 5.335, 23.546], [4.645, 3.587, 21.597], [1.925, 3.588, 21.784], [9.948, 8.832, 23.548], [5.392, 10.464, 15.024], [5.128, 2.756, 15.537], [6.063, 9.172, 19.526], [5.573, 1.76, 20.035], [7.609, 9.527, 18.108], [3.415, 8.787, 19.616], [7.174, 7.09, 21.796], [8.83, 6.813, 15.987], [7.165, 5.259, 18.41], [0.541, 3.242, 17.847], [8.768, 8.949, 19.606], [2.396, 3.378, 15.935], [0.722, 8.751, 19.9], [3.074, 7.113, 17.656], [5.404, 6.358, 15.732], [2.171, 6.196, 14.973], [3.842, 9.918, 15.674], [6.623, 9.469, 14.244], [1.667, 5.47, 16.999], [3.727, 8.386, 14.812], [5.591, 6.692, 17.807], [8.871, 7.844, 12.388], [0.38, 7.248, 17.754], [6.21, 2.179, 16.792], [9.963, 10.156, 15.059], [6.758, 7.954, 15.214], [8.678, 0.646, 18.345], [10.357, 7.516, 14.541], [8.053, 10.388, 14.141], [1.91, 7.889, 14.692], [5.833, 3.548, 17.932], [3.488, 2.61, 14.38], [3.706, 9.869, 17.415], [7.714, 2.298, 15.958], [6.049, 0.604, 17.634]]}, "run_times": ["melt and quench of 2 cells with the learned potential PET-MAD, 64 runs (166 atoms): 2,166 to 7,622 s each on 4 vCPUs (AMD EPYC, Intel Xeon).", "r²SCAN relaxation, 128 runs (166 atoms): 136 to 1,329 s each on 16 vCPUs (AMD EPYC, Intel Xeon).", "HSE06 single point, 4 runs (166 atoms): 404 to 640 s each on 16 vCPUs (AMD EPYC, Intel Xeon)."]}